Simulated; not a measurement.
{"formula": "Na2YMnSe4", "space_group": "P2/m", "property": "Bader charges", "method": {"name": "r²SCAN, with Bader's analysis of the density", "program": "our DFT code", "known_error": "In our tests on over 100 crystals, our DFT code's and VASP's mean charges of an element differed by 0.01 e in the median, and by about 0.3 e at most, in perchlorates, where our DFT code's match a calculation with all the electrons."}, "notes": ["Sites are numbered by element in the order of the structure's list, and are given only where an element's atoms differ by 0.05 e or more.", "A Bader charge is not an oxidation state: in a salt it's usually smaller, and in an alloy it also counts how the atoms share the space.", "Our own script averages the atoms' charges, and gives any maximum of the density on a bond between two like atoms of a non-metal or metalloid to those atoms.", "Electrons between the atoms, as in an electride, count as an atom's unless the density has a maximum there.", "The remaining notes are on the crystal's structure and ground state.", "Without a U, r²SCAN can turn an insulating sulfide or selenide with moments into a metal, as r²SCAN did GaV₄S₈ in our tests, though most such metals had no gap in HSE06 either.", "r²SCAN can give a metal moments that are too large, or that the real one lacks, and can choose the wrong order."], "values": {"mean_charges_e": {"Na": 0.86, "Y": 1.96, "Mn": 1.23, "Se": -1.23}, "charges_of_unlike_sites_e": {"Se1": -1.27, "Se2": -1.19}, "mean_basin_volumes_Å3": {"Na": 9.6, "Y": 14.7, "Mn": 12.2, "Se": 35.8}}, "structure": {"cell": {"a": 6.832, "b": 4.004, "c": 7.284, "beta": 108.18}, "sites": [["Na", "1a", 0, 0, 0], ["Na", "1e", 0.5, 0.5, 0], ["Y", "1f", 0, 0.5, 0.5], ["Mn", "1g", 0.5, 0, 0.5], ["Se", "2m", 0.2629, 0, 0.7233], ["Se", "2n", 0.2761, 0.5, 0.2818]], "relaxed_in": "r²SCAN", "starting_structure": "a calculated one from the Alexandria database"}, "ground_state": {"method": "r²SCAN", "program": "our DFT code", "energy_above_hull_meV_per_atom": 47, "magnetic_order": "ferromagnetic"}, "run_times": {"this_property": ["Our DFT code, r²SCAN single point with Bader charges (8 atoms, 480 k-points, spin-polarised): 42 s on 16 vCPUs (Intel Xeon)."]}}